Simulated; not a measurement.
{"material": "amorphous Si₈₅Sr₁₅ oxide", "nominal_atomic_percent": {"O": 64.91, "Si": 29.82, "Sr": 5.26}, "how_its_cells_were_made": "The learned potential PET-MAD-S 1.6 cooled 6 melts of about 101 atoms (starting temperature 4200 to 4400 K) at 91 to 96 K/ps, with its pressure corrected to DFT's, to 45% of their starting temperature, and then to 300 K in a few ps. VASP, in r²SCAN+rVV10 without spin, then relaxed each glass's atoms and volume at 0 K. Springs kept the hot anions from pairing. So fast a quench leaves more disorder than a real glass has, and the composition may really crystallise or unmix.", "cell": "Number 1 of 6. One cell's values scatter about the glass's.", "atoms_in_the_cell": {"O": 65, "Si": 30, "Sr": 5}, "structure": {"method": "A learned potential's quench, last relaxed in r²SCAN+rVV10 by our DFT code.", "cubic_cell_side_angstrom": 11.284, "positions_angstrom": {"O": [[3.4, 2.3, 7.86], [1.8, 4.04, 6.63], [0.77, 8.75, 6.53], [9.74, 3.19, 6.71], [5.64, 6.05, 1.8], [11.21, 0.15, 2.78], [2.8, 8.74, 8.37], [10.4, 4.91, 0.04], [0.39, 8.69, 9.26], [11.02, 6.79, 3.55], [5.36, 3.36, 3.55], [2.96, 6.11, 1.33], [9.32, 9.58, 7.43], [4.31, 7.89, 3.0], [8.23, 0.34, 8.64], [0.56, 2.11, 5.42], [2.9, 3.16, 4.45], [5.73, 0.99, 8.72], [3.62, 11.17, 8.22], [9.64, 7.04, 7.21], [6.41, 9.77, 8.23], [0.8, 9.01, 2.71], [10.64, 11.01, 9.36], [3.8, 2.09, 2.0], [6.98, 8.39, 3.36], [4.67, 0.21, 6.11], [9.16, 2.7, 0.72], [5.79, 7.16, 8.38], [2.75, 9.83, 5.05], [5.18, 10.12, 4.08], [0.95, 6.23, 10.32], [1.49, 6.63, 7.79], [5.72, 3.59, 0.91], [0.09, 10.09, 0.42], [5.55, 9.63, 1.45], [7.97, 5.1, 1.1], [2.02, 1.92, 0.11], [10.29, 0.59, 6.9], [8.58, 2.47, 4.42], [1.95, 4.25, 9.12], [6.43, 1.36, 2.29], [4.81, 8.78, 6.37], [3.76, 5.55, 3.71], [2.33, 11.04, 1.7], [8.23, 10.67, 3.98], [7.32, 8.07, 6.51], [9.42, 8.74, 2.5], [10.72, 5.11, 8.49], [7.98, 5.56, 8.63], [1.96, 10.58, 10.06], [4.75, 4.58, 5.82], [10.18, 4.47, 2.45], [9.28, 8.5, 4.99], [4.39, 9.5, 10.28], [5.58, 2.27, 6.69], [5.68, 4.51, 8.22], [9.67, 7.01, 9.92], [0.67, 2.22, 8.03], [6.69, 10.75, 10.66], [9.43, 5.03, 4.9], [4.36, 0.45, 0.21], [0.72, 4.6, 4.32], [7.34, 4.13, 6.16], [10.94, 7.34, 0.98], [6.14, 5.64, 10.54]], "Si": [[4.56, 1.12, 7.56], [8.4, 9.12, 3.73], [2.05, 3.1, 7.96], [8.91, 8.3, 6.54], [4.22, 4.14, 4.36], [6.76, 11.11, 9.08], [9.33, 4.19, 1.06], [3.25, 10.03, 9.24], [4.14, 6.39, 2.31], [8.73, 3.64, 5.47], [4.25, 10.06, 5.46], [6.39, 5.75, 8.96], [5.38, 2.51, 2.1], [10.9, 2.1, 6.81], [9.61, 10.99, 8.13], [6.39, 5.06, 0.75], [10.58, 5.22, 3.8], [9.46, 6.15, 8.54], [6.02, 8.44, 7.41], [0.97, 5.54, 8.84], [1.49, 3.45, 5.15], [3.04, 1.06, 0.94], [5.52, 9.0, 2.94], [5.24, 10.4, 0.07], [0.81, 10.51, 1.85], [10.76, 6.45, 10.97], [5.86, 3.85, 6.76], [1.31, 8.28, 7.95], [0.44, 10.08, 10.12], [10.83, 7.98, 2.43]], "Sr": [[2.18, 7.51, 4.81], [1.8, 4.18, 0.52], [8.95, 1.03, 2.27], [0.45, 10.67, 5.06], [6.58, 1.03, 4.68]]}}, "density": {"method": "The volume that VASP's r²SCAN+rVV10 gave after the learned potential's quench.", "known_error": "It was 4% from the measured density (root mean square) in 45 oxide glasses and dense films.", "g_per_cm3": 2.68}, "thermal_conductivity": {"method": "Calculated by the harmonic theory of Allen and Feldman, in r²SCAN+rVV10 without spin, by our plane-wave PAW DFT code. That relaxed the cell's atoms again at its volume, to 0.003 eV/Å, and found its force constants by perturbation theory, at 500 eV and Γ. They were interpolated to 4×4×4 wavevectors, with the long-ranged forces of the Born charges. A mode's diffusivity sums its couplings to the others by the heat flux, and we gave that sum's delta function a Gaussian's standard deviation of 1.4 meV, which is four spacings of the lower half of the modes. The modes have Bose–Einstein statistics, and the structure is frozen at every temperature. Anharmonicity, the long free paths of sound waves, any electrons' heat and a film's interfaces are left out.", "known_error": "It usually reads low, and it failed its check on films. For about 55 bulk oxide glasses at room temperature, it gave a median 0.8 of the measured value, and 0.65 to 1.1 for eight in ten. About a quarter of those were measured as diffusivities, which we multiplied by our own heat capacities. For 19 oxide and nitride films the median was 0.8 too, but that range was 0.5 to 1.6, and it predicted the changes between one laboratory's films no better than assuming none. In–Zn and In–Ga–Zn oxides read 0.45 to 0.75, and no oxide of Hf or Zr could be checked. Other temperatures are nearly unchecked, and the cold values can be much lower still, as Si₃N₄'s was at 100 K.", "at_300_k_w_per_m_k": 0.837, "along_x_y_and_z_at_300_k_w_per_m_k": [0.879, 0.789, 0.842], "by_temperature_w_per_m_k": {"100 K": 0.416, "150 K": 0.574, "200 K": 0.688, "250 K": 0.772, "300 K": 0.837, "400 K": 0.926, "500 K": 0.982, "600 K": 1.02}}, "dielectric_response": {"method": "Perturbation theory in r²SCAN+rVV10 by our DFT code, on a shifted 2×2×2 mesh, with the ions' part from the harmonic modes at Γ. One soft mode can dominate that part in a cell.", "known_error": "These weren't themselves checked against measurements. In 356 oxide cells both constants were a median 2% above those of a method in VASP, whose static constant erred by about 25% against measured oxides. That one was 1.6 to 1.8 times too high for five of nine films with much La or Zr, and only 0.4 to 0.6 of the four highest measured constants, those of Nb₂O₅, SrTa₂O₆, LaLuO₃ and a bismuth borate.", "electronic_dielectric_constant": 2.34, "static_dielectric_constant": 5.65, "mean_born_charges_e": {"O": -1.67, "Si": 3.21, "Sr": 2.41}}, "run_times": ["r²SCAN+rVV10 relaxation, perturbation theory with a field and Allen–Feldman sums in our DFT code (100 atoms): 449 s on 16 vCPUs (AMD EPYC)."]}